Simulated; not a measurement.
{"formula": "CaPd6Si4", "space_group": "P-6m2", "property": "relaxed structure and formation energy", "method": {"name": "r²SCAN", "program": "dft", "known_error": "On alloys and other crystals with few anions or none in our tests, it missed measured formation enthalpies by 0.05 eV per atom and volumes by 1.5% on average. Its competing phases and elements may have used one too. Put on one zero, their energies agreed within 0.13 meV per atom in nine of ten, but about one magnetic run in fifty ended in another state."}, "notes": ["A learned potential took the relaxation's first steps, and DFT finished it. No distortion of lower symmetry was looked for, except any that an order of spins or orbitals brings, so the crystal may be unstable against one.", "The hull is built from a list of measured and predicted phases of these elements, in the same method. Most of those were relaxed by a learned potential and then loosely by DFT, which in a few left the potential's cell as it was.", "In our tests the cohesive energies of 22 transition metals missed by 0.4 eV per atom on average, and a compound carries its elements' errors in proportion.", "The states at the Fermi level are averaged over about 0.1 eV.", "A label such as Pd1 counts that element's sites, in the structure's order.", "The formation energy is relative to fcc Ca, fcc Pd (ferromagnetic in r²SCAN, unlike the real metal; the moments lower that metal by about 10 meV per Pd atom) and diamond Si.", "Our list of phases has no other structure of this formula, so none was compared."], "values": {"formation_energy_eV_per_atom": -0.745, "energy_above_hull_meV_per_atom": 0, "cohesive_energy_eV_per_atom": 4.87, "band_gap_eV": 0.0, "states_at_fermi_level_per_eV_per_atom": 0.28, "unenhanced_sommerfeld_coefficient_mJ_per_K2_per_mol_of_atoms": 0.66, "density_g_per_cm3": 7.79, "volume_Å3_per_atom": 15.34, "magnetic_order": "none", "dimensions_of_bonding": 3, "is_polar": false, "nearest_neighbours_Å": {"Pd–Si": 2.42, "Ca–Si": 3.06}, "neighbours": {"Ca": "6 Si at 3.06 Å and 6 Pd at 3.12 Å", "Pd1": "5 Si (1 at 2.48 and 4 at 2.55 Å) and 6 Pd (2 at 2.83 and 4 at 2.91 Å)", "Pd2": "4 Si (2 at 2.42 and 2 at 2.53 Å), 6 Pd (2 at 2.87 and 4 at 2.91 Å) and 2 Ca at 3.12 Å", "Si1": "9 Pd (3 at 2.48 and 6 at 2.53 Å) [tricapped trigonal prism]", "Si2": "6 Pd (2 at 2.42 and 4 at 2.55 Å), 2 Si at 2.99 Å and 2 Ca at 3.06 Å"}, "shortest_distances_of_other_pairs_Å": {"Ca–Ca": 3.84}, "lowest_mixture_of_other_formulas": [{"formula": "Pd2Si", "space_group": "P-62m", "share_of_atoms": 0.545, "formation_energy_eV_per_atom": -0.683, "structure_is_from": "the Materials Project"}, {"formula": "CaPd2Si2", "space_group": "I4/mmm", "share_of_atoms": 0.455, "formation_energy_eV_per_atom": -0.815, "structure_is_from": "the Materials Project"}], "energy_above_that_mixture_meV_per_atom": -2}, "structure": {"cell": {"a": 7.125, "c": 3.837}, "sites": [["Ca", "1a", 0, 0, 0], ["Pd", "3j", 0.5341, 0.4659, 0], ["Pd", "3k", 0.1992, 0.8008, 0.5], ["Si", "1c", "1/3", "2/3", 0], ["Si", "3k", 0.8068, 0.1932, 0.5]], "relaxed_in": "r²SCAN", "before_relaxation": {"source": "a calculated one from the Alexandria database", "space_group": "P-6m2", "cell": {"a": 7.18, "c": 3.858}, "sites": [["Ca", "1a", 0, 0, 0], ["Pd", "3j", 0.5345, 0.4655, 0], ["Pd", "3k", 0.1989, 0.8011, 0.5], ["Si", "1c", "1/3", "2/3", 0], ["Si", "3k", 0.8069, 0.1931, 0.5]]}}, "notes_on_the_results": {"notes": ["The relaxed crystal is itself among the listed phases, one from Alexandria.", "No lower state came from starting with parallel spins."]}, "run_times": {"relaxation_and_ground_state": ["The learned potential PET-MAD, first guess at the structure, which DFT may not use (11 atoms): 13 s on 4 vCPUs (AMD EPYC).", "r²SCAN single point, 5 runs (11 atoms): from 13 s (225 k-points, light settings) to 31 s (637 k-points) on 4 vCPUs (AMD EPYC), summing to 1.7 min.", "r²SCAN relaxation (11 atoms, 270 k-points, 5 steps): 27 s on 4 vCPUs (AMD EPYC).", "r²SCAN relaxation (11 atoms, 637 k-points, 5 steps): 15 s on 16 vCPUs (AMD EPYC).", "r²SCAN single point with band energies (11 atoms, 360 k-points, bands at 128 k-points): 13 s on 16 vCPUs (AMD EPYC).", "Together these used 17 vCPU-minutes."]}}